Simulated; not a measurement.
{"formula": "Ag(C6H6N4)(PF6)", "space_group": "P-1", "property": "refractive index and optical absorption", "method": {"name": "r²SCAN+rVV10 by independent particles, moved to HSE06's gap, without excitons, local fields, phonons or spin–orbit coupling", "program": "dft", "known_error": "In our tests on 54 crystals with direct gaps over 1.2 eV, it missed the refractive index measured below the gap by 3% on average, while Abbe numbers were about a quarter too high, and absorption near the edge was often only half the measured."}, "notes": ["Local fields would lower the index and the absorption most for light polarised perpendicular to its chains.", "The onsets rest on HSE06's gap, which is too narrow in such halides, and leave out excitons, which lower a real edge and so take back part of that error. In our tests on five, that gap lay from 1.5 eV under the measured edge of absorption to 0.3 above it.", "Coordinates of k are in the reciprocal axes of the conventional cell.", "The remaining notes are on the crystal's structure and ground state.", "r²SCAN+rVV10 puts Cu's and Ag's filled d levels too high, so such a compound's gap is typically 0.6 to 1.1 eV too narrow, and can close."], "structure": {"cell": {"a": 5.155, "b": 6.819, "c": 9.073, "alpha": 108.75, "beta": 105.8, "gamma": 111.23}, "sites": [["Ag", "1a", 0, 0, 0], ["C", "2i", 0.2451, 0.6408, 0.9475], ["C", "2i", 0.3592, 0.2087, 0.8004], ["C", "2i", 0.4747, 0.5992, 0.0337], ["P", "1h", 0.5, 0.5, 0.5], ["N", "2i", 0.2692, 0.8414, 0.053], ["N", "2i", 0.4901, 0.0703, 0.7943], ["H", "2i", 0.0658, 0.5367, 0.8156], ["H", "2i", 0.1647, 0.1649, 0.6884], ["H", "2i", 0.4228, 0.913, 0.6944], ["F", "2i", 0.1386, 0.3076, 0.4208], ["F", "2i", 0.4042, 0.6894, 0.4661], ["F", "2i", 0.4873, 0.3979, 0.3093]], "relaxed_in": "r²SCAN+rVV10", "starting_structure": "a measured one from the Crystallography Open Database"}, "values": {"refractive_index_at_long_wavelengths": 1.67, "electronic_permittivity": 2.79, "refractive_index_at_589_nm": 1.7, "refractive_index_at_589_nm_by_polarisation": {"at 39° from c": 1.51, "at 51° from c": 1.75, "at 30° from b": 1.84}, "birefringence_at_long_wavelengths": 0.3, "birefringence_at_589_nm": 0.331, "abbe_number": 30, "onset_of_direct_absorption_at_1_per_μm_eV": 4.79, "onset_above_band_gap_eV": 0.19, "onset_of_direct_absorption_at_10_per_μm_eV": 5.15, "direct_absorption_at_589_nm_per_μm": 0, "efficiency_of_an_ideal_solar_cell_0.5_μm_thick_by_direct_absorption_percent": 0.0}, "ground_state": {"method": "r²SCAN+rVV10", "program": "dft", "energy_above_hull_meV_per_atom": 193, "magnetic_order": "none"}, "notes_on_the_results": {"notes": ["Every transition is moved up by 0.91 eV, which makes the least direct gap 4.79 eV, as in HSE06. The band gap in HSE06 is 4.59 eV, and without phonons nothing is absorbed between the two.", "The transition across r²SCAN+rVV10's least direct gap, at a point near k = (0.43, −0.2, 0.1), is weak: its Kane energy 2|p|²/m is 0.25 eV, as a mean over polarisations. The first transition at that point whose mean Kane energy is 1 eV or more lies 0.68 eV higher.", "Some polarisation reaches 1 per μm at 4.79 eV, and at 5.09 eV all of them do, a spread of 0.31 eV. The first polarisation lies at 20° from a and the last at 50° from c, 80° apart.", "Up to 12 eV, the mean ε₂, smoothed, has peaks of 3.4 at 6.0 eV, 1.5 at 8.4 eV and 1.5 at 10.0 eV.", "The remaining notes are on the crystal's structure and ground state.", "Its volume ends 7% smaller than in the measured structure from which it began. The calculation leaves out thermal and zero-point expansion.", "The crystal's relaxation began in space group P-1 with 48 atoms in the primitive cell, and ended within 0.03 Å of a smaller cell in that group."]}, "run_times": {"this_property": ["HSE06 single point with band energies (24 atoms, 24 k-points, bands at 5 k-points): 23 s on 16 vCPUs (AMD EPYC).", "r²SCAN+rVV10 single point with independent-particle optics, 2 runs (24 atoms, 72 k-points): 19 s (1 k-point for the optics, 38 empty bands) and 3.1 min (61 empty bands) on 16 vCPUs (AMD EPYC).", "Together these used 62 vCPU-minutes."]}}